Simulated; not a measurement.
{"formula": "Sr3(PO4)2", "space_group": "R-3m", "property": "the elastic constants, and the bulk, shear and Young's moduli, in HSE06", "method": {"name": "small strains in HSE06, starting from the crystal as relaxed in HSE06", "program": "dft", "run_in": "HSE06", "as_run": ["The DFT code strained the relaxed crystal in HSE06. Its stresses are corrected for a coarse k-mesh by runs of r²SCAN."], "in_general": "The crystal is relaxed in HSE06, with D3 dispersion if its ground state is in HSE06+D3 or has layers, chains or molecules, and strained slightly along each independent direction, in its magnetic order. Each cell's atoms are relaxed on a coarse k-mesh, and r²SCAN's change of stress on a fine one corrects for that, except in magnetic, correlated or nearly gapless insulators. The moduli are Hill's means at 0 K. The DFT code relaxes the crystal and each strained cell's atoms, and gives the stresses. Our own scripts combine them and fit the constants."}, "notes": ["The DFT code strained the relaxed crystal in HSE06. Its stresses are corrected for a coarse k-mesh by runs of r²SCAN."], "values": {"bulk_modulus_in_HSE06_in_GPa": 89, "shear_modulus_in_HSE06_in_GPa": 43, "Young's_modulus_in_HSE06_in_GPa": 110}, "structure": {"cell": {"a": 5.409, "c": 19.82}, "sites": [["Sr", "3a", 0, 0, 0], ["Sr", "6c", 0, 0, 0.207], ["P", "6c", 0, 0, 0.4064], ["O", "6c", 0, 0, 0.3294], ["O", "18h", 0.1553, 0.8447, 0.5672]], "relaxed_in": "HSE06", "starting_structure": "a measured one from the Crystallography Open Database"}, "notes_on_the_results": {"notes": ["Elastic constants in GPa (atoms relaxed under strains of about 1%, x along a and y in the plane of a and b): C₁₁ = 146, C₁₂ = 64.6, C₁₃ = 49.8, C₃₃ = 183, C₄₄ = 40.4, C₁₄ = −12.0.", "A polycrystal, by Hill's mean: bulk modulus 89.1 GPa, shear modulus 42.6 GPa, Young's modulus 110 GPa, Poisson's ratio 0.29.", "Held at HSE06's lattice and not its own, and with its atoms relaxed, r²SCAN gives a bulk modulus of 93.2 GPa and a shear modulus of 47.6 GPa."]}, "run_times": {"this_calculation": ["r²SCAN relaxation in a fixed cell for the elastic constants (13 atoms, 128 k-points, 5 steps): 13 s on 4 vCPUs (AMD EPYC).", "r²SCAN relaxation in a fixed cell for the elastic constants, 4 runs (13 atoms, 128 k-points, 5 steps): 7 to 15 s each on 16 vCPUs, summing to 45 s.", "HSE06 relaxation in a fixed cell for the elastic constants, 4 runs (13 atoms, 25 k-points): from 7 s to 18 s (both of those: 4 steps) on 16 vCPUs, summing to 45 s.", "r²SCAN single point for the elastic constants, 8 runs (13 atoms): from 5 s (25 k-points) to 10 s (128 k-points) on 4 vCPUs (AMD EPYC), summing to 63 s.", "Together these used 29 vCPU-minutes."]}}